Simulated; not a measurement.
{"formula": "Dy3CoAlS7", "space_group": "P6_3", "property": "a calculation that gave no result", "of": {"calculation": "the electrons' response", "settings": {"functional": "hse06"}}, "method": {"name": "the electrons' response in HSE06, for the crystal as relaxed in r²SCAN", "program": "our DFT code"}, "notes": ["The remaining notes are on the crystal's structure and ground state.", "Dy is calculated as trivalent, with its 4f electrons held in the core, so their moment and levels are left out. Its PAW file is pslibrary's, regenerated with an added f projector that was set by agreement with VASP.", "r²SCAN can choose the wrong magnetic order, or give one to a crystal that really has none."], "caution": "The crystal's structure or ground state is in some doubt; see the notes after the results.", "structure": {"cell": {"a": 9.568, "c": 6.14}, "sites": [["Dy", "6c", 0.1558, 0.3776, 0], ["Co", "2a", 0, 0, 0.3279], ["Al", "2b", "1/3", "2/3", 0.4256], ["S", "2b", "1/3", "2/3", 0.7885], ["S", "6c", 0.0902, 0.5683, 0.2709], ["S", "6c", 0.1026, 0.2358, 0.5924]], "relaxed_in": "r²SCAN", "starting_structure": "a calculated one from the Materials Project"}, "ground_state": {"method": "r²SCAN", "program": "our DFT code", "energy_above_hull_meV_per_atom": 27, "magnetic_order_without_4f_moments": "antiferromagnetic", "kind_of_order_is_decided_in_this_method": false}, "notes_on_the_results": {"notes": ["It was stopped before it finished.", "The remaining notes are on the crystal's structure and ground state.", "In its magnetic order, a distortion shifts atoms by up to 0.02 Å, which is averaged out in the structure that is given.", "Without a U, the gap in r²SCAN of a compound with moments on an open d shell can be several times too narrow."]}, "run_times": {"this_calculation": ["Our DFT code, HSE06 single point (48 atoms, 12 k-points, spin-polarised): 4.9 h on 16 vCPUs (Intel Xeon).", "Our DFT code, HSE06 DFPT permittivity and Born charges with their ground state, unfinished (48 atoms, 12 k-points, spin-polarised): 11 h on 32 vCPUs (Intel Xeon).", "Together these used 434 vCPU-hours."]}}